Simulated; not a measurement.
{"formula": "La2CuSnO6", "space_group": "P2_1/m", "property": "electric field gradients and quadrupole couplings", "method": {"name": "r²SCAN+U (U = 3 eV on Cu)", "program": "dft", "known_error": "In our tests on 74 crystals, none a known magnet or with a U, 83 quadrupole couplings lay typically 10% from the measured ones, but small ones can be far off, and in four salts with nearly degenerate d orbitals Fe's Mössbauer splittings were mostly 1.6 to 3 times too large."}, "notes": ["The gradients are for atoms at rest. Vzz is the tensor's principal value of largest size. A coupling is the size of eQVzz/h, for the isotope's tabulated quadrupole moment Q (Stone, IAEA, INDC(NDS)-0833, 2021). A site's number counts its element's sites in the structure's order.", "Spin–orbit coupling is left out, which can move the gradients at and beside Sn. In our tests it moved some heavy elements' by next to nothing, and Bi's in Bi₂Se₃ by over half.", "The gradients are those of the magnetic state, whose order, uneven filling of the orbitals or slight distortion can give a site a gradient or an asymmetry that the structure's symmetry forbids. Where it makes a site's atoms differ, the largest is given. An NQR line leaves out the hyperfine field of that order, which would split it.", "The remaining notes are on the crystal's structure and ground state.", "In our tests on ten oxides and oxychlorides of divalent Cu, the gap in r²SCAN with a U missed measured ones by 0.4 eV on average, and was from 1.0 too narrow to 0.4 too wide.", "r²SCAN+U can choose the wrong magnetic order, or give one to a crystal that really has none."], "caution": "Some of these results are doubtful; see the notes after them.", "structure": {"cell": {"a": 7.809, "b": 7.81, "c": 8.574, "beta": 91.26}, "sites": [["La", "2e", 0.2112, 0.25, 0.2435], ["La", "2e", 0.2296, 0.25, 0.804], ["La", "2e", 0.7197, 0.25, 0.7883], ["La", "2e", 0.7217, 0.25, 0.2283], ["Cu", "2a", 0, 0, 0], ["Cu", "2b", 0.5, 0, 0], ["Sn", "2c", 0, 0, 0.5], ["Sn", "2d", 0.5, 0, 0.5], ["O", "2e", 0.0742, 0.25, 0.5426], ["O", "2e", 0.4764, 0.25, 0.4172], ["O", "2e", 0.532, 0.25, 0.0111], ["O", "2e", 0.9657, 0.25, 0.9709], ["O", "4f", 0.0502, 0.5525, 0.729], ["O", "4f", 0.2487, 0.5432, 0.4267], ["O", "4f", 0.2505, 0.0348, 0.0384], ["O", "4f", 0.4417, 0.0512, 0.7256]], "relaxed_in": "r²SCAN+U (U = 3 eV on Cu)", "starting_structure": "a calculated one from the Materials Project"}, "values": {"sites": {"La1": {"Vzz_1e21_V_per_m2": 6.51, "asymmetry": 0.14, "isotope": "139La", "quadrupole_coupling_size_MHz": 32.4, "highest_NQR_line_MHz": 6.94}, "La2": {"Vzz_1e21_V_per_m2": -10.2, "asymmetry": 0.67, "isotope": "139La", "quadrupole_coupling_size_MHz": 50.9, "highest_NQR_line_MHz": 10.4}, "La3": {"Vzz_1e21_V_per_m2": -14.2, "asymmetry": 0.84, "isotope": "139La", "quadrupole_coupling_size_MHz": 70.6, "highest_NQR_line_MHz": 14.0}, "La4": {"Vzz_1e21_V_per_m2": -21.0, "asymmetry": 0.88, "isotope": "139La", "quadrupole_coupling_size_MHz": 104, "highest_NQR_line_MHz": 20.5}, "Cu1": {"Vzz_1e21_V_per_m2": -15.5, "asymmetry": 0.06, "Vzz_axis": "at 89° to its shortest bond (to O)", "isotope": "63Cu", "quadrupole_coupling_size_MHz": 82.3, "highest_NQR_line_MHz": 41.2}, "Cu2": {"Vzz_1e21_V_per_m2": -15.2, "asymmetry": 0.07, "Vzz_axis": "at 89° to its shortest bond (to O)", "isotope": "63Cu", "quadrupole_coupling_size_MHz": 80.9, "highest_NQR_line_MHz": 40.5}, "Sn1": {"Vzz_1e21_V_per_m2": -7.3, "asymmetry": 0.5}, "Sn2": {"Vzz_1e21_V_per_m2": -8.23, "asymmetry": 0.27}, "O1": {"Vzz_1e21_V_per_m2": 6.72, "asymmetry": 0.17, "isotope": "17O", "quadrupole_coupling_size_MHz": 4.16, "highest_NQR_line_MHz": 1.24}, "O2": {"Vzz_1e21_V_per_m2": 5.74, "asymmetry": 0.46, "isotope": "17O", "quadrupole_coupling_size_MHz": 3.55, "highest_NQR_line_MHz": 1.03}, "O3": {"Vzz_1e21_V_per_m2": 8.39, "asymmetry": 0.1, "isotope": "17O", "quadrupole_coupling_size_MHz": 5.19, "highest_NQR_line_MHz": 1.55}, "O4": {"Vzz_1e21_V_per_m2": 7.91, "asymmetry": 0.18, "isotope": "17O", "quadrupole_coupling_size_MHz": 4.89, "highest_NQR_line_MHz": 1.46}, "O5": {"Vzz_1e21_V_per_m2": 5.59, "asymmetry": 0.34, "isotope": "17O", "quadrupole_coupling_size_MHz": 3.46, "highest_NQR_line_MHz": 1.02}, "O6": {"Vzz_1e21_V_per_m2": 6.58, "asymmetry": 0.34, "isotope": "17O", "quadrupole_coupling_size_MHz": 4.07, "highest_NQR_line_MHz": 1.2}, "O7": {"Vzz_1e21_V_per_m2": 7.87, "asymmetry": 0.21, "isotope": "17O", "quadrupole_coupling_size_MHz": 4.87, "highest_NQR_line_MHz": 1.45}, "O8": {"Vzz_1e21_V_per_m2": 6.16, "asymmetry": 0.4, "isotope": "17O", "quadrupole_coupling_size_MHz": 3.82, "highest_NQR_line_MHz": 1.11}}}, "ground_state": {"method": "r²SCAN+U", "program": "dft", "energy_above_hull_meV_per_atom": 15, "magnetic_order": "antiferromagnetic"}, "notes_on_the_results": {"notes": ["By Löwdin's projections, Cu1's d orbitals hold 9.31 electrons, and dxy + dx²−y² − (dxz + dyz)/2 − dz² is −0.60, with z along the axis of Vzz; Cu2's d orbitals hold 9.31 electrons, and dxy + dx²−y² − (dxz + dyz)/2 − dz² is −0.60, with z along the axis of Vzz. These counts move charge from anions to cations, so they compare only between sites with like neighbours, and to about 0.03 electron. A positive imbalance makes Vzz more positive, but uneven p orbitals, which aren't counted, often outweigh it.", "Where the asymmetry is near 1, Vzz's sign and axis say little.", "The remaining notes are on the crystal's structure and ground state.", "The electrons with a U may settle in several states, and this is the lowest that a search found in this cell."]}, "run_times": {"this_property": ["r²SCAN+U single point with electric field gradients (40 atoms, 90 k-points, spin-polarised): 2.1 min on 16 vCPUs (AMD EPYC).", "r²SCAN+U single point (40 atoms, 90 k-points, spin-polarised): 2.7 min on 16 vCPUs (AMD EPYC).", "Together these used 76 vCPU-minutes."]}}